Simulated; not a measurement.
{"formula": "Ti6Sn2Si", "space_group": "P-62m", "property": "plasma frequency and Fermi velocity", "method": {"name": "r²SCAN", "program": "The DFT code and BoltzTraP2 26.3.1", "known_error": "In our tests on 28 metals, its plasma frequencies missed the measured ones by 13% in the median and were mostly too high, most of all in the magnets Fe and FeSn, at 1.7 and 2.6 times the measured."}, "notes": ["BoltzTraP2 interpolated the bands from 120 irreducible k-points. The sums over the Fermi surface are at 300 K, without spin–orbit coupling. The plasma frequency is Drude's, unscreened. All electrons are taken to have one mean free path λ, which isn't calculated. Correlations that make electrons heavier are left out."], "structure": {"cell": {"a": 7.176, "c": 3.608}, "sites": [["Ti", "3f", 0.2395, 0, 0], ["Ti", "3g", 0.6195, 0, 0.5], ["Sn", "2c", "1/3", "2/3", 0], ["Si", "1b", 0, 0, 0.5]], "relaxed_in": "r²SCAN", "starting_structure": "a calculated one from the Open Quantum Materials Database"}, "values": {"plasma_frequency_eV": 2.35, "rms_fermi_velocity_1e5_m_per_s": 2.72, "resistivity_times_mean_free_path_1e-16_ohm_m2": 25.2, "lowest_plasma_frequency_eV": 1.4, "highest_plasma_frequency_eV": 3.55, "resistivity_times_mean_free_path_along_best_axis_1e-16_ohm_m2": 10.9, "resistivity_times_mean_free_path_along_worst_axis_1e-16_ohm_m2": 74.0}, "ground_state": {"method": "r²SCAN", "program": "dft", "energy_above_hull_meV_per_atom": 7, "magnetic_order": "none"}, "notes_on_the_results": {"notes": ["The plasma frequency is 1.40 eV in the ab plane and 3.55 along c, with a root mean square of 2.35. On their own k-mesh, these sums have 0.51 states per eV and atom at the Fermi level.", "The resistivity times λ is 74.0 × 10⁻¹⁶ Ω m² in the ab plane and 10.9 along c, with a harmonic mean of 25.2."]}, "run_times": {"this_property": ["r²SCAN single point with band energies, 2 runs (9 atoms, 396 k-points): 19 s (bands at 56 k-points) and 37 s (bands at 120 k-points) on 4 vCPUs (AMD EPYC).", "r²SCAN single point with band energies (9 atoms, 396 k-points, bands at 320 k-points): 16 s on 16 vCPUs (AMD EPYC).", "BoltzTraP2, band interpolation and Boltzmann transport, 2 runs (9 atoms, 7 bands): 4 s (56 irreducible k-points) and 4 s (120 irreducible k-points) on 4 vCPUs (AMD EPYC).", "Together these used 8.5 vCPU-minutes."]}}